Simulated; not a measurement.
{"formula": "VNi3", "space_group": "I4/mmm", "property": "vacancy", "of": {"defect": "V vacancy", "charge": 0}, "method": {"name": "r²SCAN supercell, relaxed in a fixed cell", "program": "dft", "known_error": "In 25 pure metals the vacancy's energy was 0.3 eV from the measured one on average and up to 1.1 eV off; no alloy or metallic compound was checked, and of magnetic compounds only two oxides, whose O vacancies were 0.3 and 0.9 eV too high."}, "notes": ["It is in a supercell of 64 atoms that repeats every 9.9 Å.", "In the compound the chemical potential of V is at most its element's, and wherever it is lower, the vacancy costs less by as much."], "values": {"formation_energy_with_its_atom_put_in_its_element_eV": 3.02, "the_same_with_no_atom_moved_eV": 3.08, "element_as": "bcc V (space group Im-3m)", "change_of_net_moment_muB": 0.0}, "structure": {"cell": {"a": 3.49, "c": 7.131}, "sites": [["V", "2a", 0, 0, 0], ["Ni", "2b", 0, 0, 0.5], ["Ni", "4d", 0, 0.5, 0.25]], "relaxed_in": "r²SCAN", "starting_structure": "a measured one from the Crystallography Open Database"}, "ground_state": {"method": "r²SCAN", "program": "dft", "energy_above_hull_meV_per_atom": 0, "magnetic_order": "none"}, "notes_on_the_results": {"notes": ["Relaxing moves the nearest atoms: 12 Ni by 0.01 Å inwards on average.", "A learned potential (PET-OMat) gave DFT its first guess, and found no other low minimum by pushing the atoms around this vacancy."]}, "run_times": {"this_property": ["The learned potential PET-OMat, relaxations of a supercell with a vacancy (63 atoms, 1 defect position): 33 s on 16 vCPUs (Intel Xeon).", "r²SCAN relaxation in a fixed cell, 2 runs (3×3×3 k-mesh, 4 steps): 16 s (64 atoms) and 22 s (63 atoms) on 16 vCPUs (Intel Xeon).", "r²SCAN single point, 4 runs (63 atoms): from 22 s (3×3×3 k-mesh) to 77 s (200 k-points) on 16 vCPUs, summing to 2.9 min.", "r²SCAN single point, 2 runs (4 atoms): 5 s (432 k-points) and 13 s (3,200 k-points) on 4 vCPUs (Intel Xeon).", "Together these used 66 vCPU-minutes.", "Its runs, timed or not, include those on the perfect crystal, but not any shared ones behind its element's energy."]}}